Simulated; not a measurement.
{"material": "amorphous Ni₅₅Zr₂₆N₁₀W₉", "family": "amorphous metals", "design": {"base": "Ni", "second": "N", "second_percent": 10, "third": "W", "third_percent": 9, "fourth": "Zr", "fourth_percent": 26}, "nominal_atomic_percent": {"N": 10.0, "Ni": 55.0, "W": 9.0, "Zr": 26.0}, "method": "One cell of this glass, which learned potentials quenched from the melt and DFT then relaxed. One cell's values scatter about the glass's. Where there is nitrogen, springs keep its atoms from pairing while a cell is hot, so a real melt might lose that nitrogen as gas. So fast a quench leaves more disorder than a real glass has, and the composition may really crystallise or unmix. VASP then calculated the cells in r²SCAN at one k-point, without spin. A cell counts as relaxed if no force is over 0.15 eV/Å. For the moduli, our DFT code relaxed the atoms of this cell further, to a tolerance of 0.01 eV/Å, in r²SCAN at one k-point, at VASP's volume and with spin treated as in VASP. No atom moved by more than 0.09 Å. Our DFT code then relaxed the atoms again under each of six strains, at ±1%. A cell gives no moduli if an atom then moves by over 0.15 Å. One k-point is coarse for a metal, so a finer mesh could move the moduli either way. The moduli are Voigt's averages, an upper bound. Neighbours are counted within the mean of their solid-angle shells (but within 0.4 Å of the sum of their covalent radii for a pair with N), and their means are over the atoms. The mean bond length is over all those pairs. The check against measurements used each kind of bond's median instead, and not this mean. The formation energy is from the elements' crystals and molecules, whose runs had their own cutoff and k-meshes, with no correction.", "check_against_measurements": {"summary": "Against measurements on amorphous metals, this method's mean error, and its root-mean-square error in a change, were: density 3% high and 9% (31 cases); Young's modulus 9% low and 17% (58 cases, and 2 with no value). Over amorphous materials of all sorts, they were 1% high and 2% for 50 bond lengths, and 1% high and 13% for 53 coordination numbers. No formation energy or thermal conductivity was compared. Magnetisations were compared almost only for alloys rich in Fe, Co and Ni. The spins start parallel, so a dilute alloy can keep a moment here and really be no ferromagnet, as Co₄₅Y₅₅ did, with 0.12 T. Moduli for which DFT relaxed the atoms under strain, as here, weren't compared with measurements. In those that were, a learned potential proposed how the atoms shift, which relaxes them less fully, and so gives stiffer values. So this record's method is probably further below measured moduli, on average, than that comparison shows.", "properties": {"density": {"bar": "missed, with an error in a change of 9%, against a bar of 5.5% and 80% for predicting no change", "least_change_taken_as_resolved": "10%"}, "Young's modulus": {"bar": "unchecked", "least_change_taken_as_resolved": "22%"}}}, "atoms_in_the_cell": {"N": 10, "Ni": 55, "W": 9, "Zr": 26}, "density_g_per_cm3": 9.076, "youngs_modulus_gpa": 108.31, "mean_coordination": 11.24, "mean_bond_length_angstrom": 2.685, "formation_energy_ev_per_atom": -0.389, "bulk_modulus_gpa": 180.692, "shear_modulus_gpa": 38.679, "failures": [], "structure_from_the_learned_potential": {"cubic_cell_side_angstrom": 11.101, "positions_angstrom": {"N": [[0.104, 9.414, 7.773], [9.265, 1.821, 2.426], [7.973, 9.266, 2.308], [8.628, 2.64, 8.967], [4.789, 0.186, 6.457], [10.066, 7.739, 0.448], [8.87, 5.38, 3.518], [9.079, 10.732, 5.964], [0.89, 4.556, 2.119], [7.312, 1.639, 6.462]], "Ni": [[6.537, 0.589, 10.835], [4.775, 2.386, 10.414], [1.747, 9.718, 5.049], [5.586, 8.983, 10.087], [6.581, 2.803, 1.104], [9.29, 7.188, 5.356], [0.76, 4.893, 6.853], [3.239, 2.109, 8.59], [7.449, 5.362, 9.246], [10.859, 9.021, 1.478], [3.327, 4.576, 9.455], [3.9, 8.324, 8.189], [1.36, 9.972, 2.841], [0.978, 1.118, 4.211], [5.4, 0.242, 3.709], [6.256, 2.73, 3.614], [9.932, 6.457, 8.031], [4.75, 6.876, 4.186], [2.87, 1.137, 10.796], [2.464, 4.74, 3.253], [6.962, 2.927, 9.823], [2.881, 9.679, 9.921], [4.61, 1.78, 1.732], [5.173, 3.649, 8.289], [7.638, 6.423, 7.04], [1.075, 2.352, 7.27], [3.112, 0.074, 3.759], [6.961, 6.95, 0.136], [11.073, 7.952, 3.775], [2.605, 5.783, 5.452], [10.514, 2.928, 5.777], [2.101, 9.774, 7.557], [6.892, 8.0, 5.342], [4.781, 4.208, 2.384], [4.981, 8.008, 1.122], [10.133, 10.881, 10.769], [6.191, 8.606, 7.566], [9.392, 4.929, 6.334], [5.558, 6.785, 9.217], [2.09, 1.228, 2.003], [8.142, 4.68, 0.446], [7.808, 7.731, 9.139], [3.987, 9.186, 3.078], [6.13, 6.244, 2.26], [4.537, 4.482, 4.79], [10.734, 4.187, 0.212], [0.523, 1.825, 0.255], [1.408, 3.253, 9.608], [0.898, 5.767, 9.642], [1.336, 10.554, 0.461], [7.319, 10.187, 8.939], [1.587, 3.346, 5.035], [2.408, 8.522, 1.151], [3.618, 6.19, 1.674], [2.528, 6.205, 7.843]], "W": [[10.669, 0.366, 2.066], [8.502, 3.693, 2.58], [11.092, 2.879, 2.737], [9.451, 6.317, 10.395], [5.265, 2.185, 5.928], [3.538, 2.438, 3.835], [6.309, 8.682, 3.166], [2.91, 0.993, 6.145], [3.133, 3.786, 6.874]], "Zr": [[9.031, 2.102, 0.014], [8.768, 1.648, 4.751], [0.284, 8.589, 9.753], [2.358, 7.457, 3.618], [6.792, 10.688, 5.855], [10.301, 3.856, 8.66], [8.764, 7.028, 2.237], [1.059, 0.545, 9.124], [4.124, 9.227, 5.791], [10.92, 5.267, 4.212], [0.085, 11.074, 6.275], [9.275, 9.629, 4.011], [7.472, 3.612, 7.295], [2.522, 3.624, 0.838], [8.233, 9.317, 0.134], [7.41, 0.482, 2.255], [4.738, 11.085, 8.624], [0.799, 7.643, 6.501], [4.985, 6.175, 6.877], [7.02, 5.385, 4.563], [5.483, 4.829, 11.008], [3.233, 7.077, 10.295], [0.751, 6.444, 1.167], [8.688, 0.851, 7.977], [4.313, 10.506, 0.906], [9.054, 8.884, 7.253]]}}, "structure_relaxed_by_dft": {"cubic_cell_side_angstrom": 11.06, "positions_angstrom": {"N": [[0.0, 9.361, 7.77], [9.199, 1.844, 2.466], [7.63, 9.297, 2.436], [8.799, 2.549, 9.026], [4.938, 0.539, 6.426], [9.774, 7.676, 0.708], [8.747, 5.469, 3.609], [9.232, 10.591, 5.895], [0.739, 4.677, 1.943], [7.613, 1.663, 6.53]], "Ni": [[6.634, 0.455, 10.856], [4.721, 2.031, 10.782], [2.062, 8.371, 5.262], [5.618, 8.881, 10.067], [6.473, 2.637, 1.124], [9.071, 7.051, 5.085], [1.15, 4.655, 7.227], [4.584, 2.746, 8.514], [7.367, 5.337, 9.274], [10.604, 9.044, 1.607], [3.144, 4.879, 8.992], [4.086, 8.597, 8.203], [1.12, 9.88, 3.17], [0.823, 1.478, 4.354], [5.08, 0.442, 4.302], [6.159, 2.822, 3.639], [9.537, 6.429, 8.394], [5.594, 6.767, 3.497], [2.662, 1.181, 10.693], [2.348, 4.615, 2.984], [6.834, 2.669, 9.596], [2.844, 9.734, 9.886], [4.762, 1.252, 2.147], [5.687, 4.672, 7.595], [7.472, 6.406, 7.084], [0.589, 1.892, 6.893], [2.62, 0.076, 4.355], [6.484, 6.718, 0.247], [0.139, 7.861, 3.929], [2.276, 5.88, 5.276], [10.421, 3.301, 5.56], [1.923, 9.098, 7.734], [6.867, 8.043, 5.273], [4.192, 3.45, 1.788], [4.913, 8.038, 1.398], [9.913, 10.84, 10.691], [6.289, 8.71, 7.528], [9.734, 5.213, 6.529], [5.428, 6.71, 8.834], [2.072, 1.201, 2.097], [7.838, 4.576, 0.543], [7.636, 7.691, 9.278], [3.625, 9.74, 2.957], [6.072, 4.872, 2.175], [4.414, 4.686, 4.249], [10.464, 4.288, 0.428], [0.413, 1.839, 0.139], [2.167, 2.694, 8.643], [0.766, 5.946, 9.602], [1.166, 10.55, 0.45], [7.518, 10.188, 8.995], [1.616, 3.57, 5.087], [2.282, 8.675, 1.15], [3.934, 5.798, 1.397], [2.646, 6.681, 7.63]], "W": [[10.634, 0.398, 2.106], [8.418, 3.713, 2.7], [11.023, 2.922, 2.625], [9.208, 6.229, 10.651], [5.63, 2.446, 5.989], [3.395, 2.419, 3.913], [5.951, 9.144, 3.404], [3.068, 1.515, 6.383], [3.525, 4.024, 6.594]], "Zr": [[8.879, 2.125, 0.08], [9.028, 1.554, 4.786], [11.012, 8.592, 9.803], [3.118, 7.233, 3.287], [6.927, 10.724, 5.989], [10.746, 3.549, 8.979], [8.102, 6.955, 2.345], [1.133, 0.334, 8.918], [3.986, 9.685, 5.924], [10.861, 5.319, 4.016], [0.393, 10.471, 5.897], [9.15, 9.488, 3.97], [8.012, 3.584, 7.364], [2.117, 3.829, 0.293], [7.991, 9.248, 0.317], [7.388, 0.574, 2.46], [4.938, 0.152, 8.68], [0.386, 7.176, 6.726], [4.781, 6.742, 6.227], [7.044, 5.116, 4.897], [5.281, 4.532, 10.514], [3.254, 7.201, 10.295], [0.68, 6.652, 1.264], [9.088, 0.743, 7.973], [4.344, 10.439, 0.68], [8.927, 8.721, 7.166]]}}, "run_times": ["melt and quench on the learned potential PET-MAD-S 1.6, 6 runs (100 atoms): 5,855 to 8,616 s each on 4 vCPUs (AMD EPYC, Intel Xeon).", "tight r²SCAN relaxation in our DFT code, 6 runs (100 atoms): 32 to 130 s each on 16 vCPUs (AMD EPYC, Intel Xeon).", "r²SCAN relaxations in our DFT code at a strain of each sign, 16 runs (100 atoms): 63 to 238 s each on 16 vCPUs (AMD EPYC, Intel Xeon)."]}